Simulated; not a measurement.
{"formula": "Y5PdTe4", "space_group": "I4/m", "property": "electric field gradients and quadrupole couplings", "method": {"name": "r²SCAN+rVV10", "program": "our DFT code", "known_error": "In our tests on 74 crystals, none a known magnet or with a U, 83 quadrupole couplings lay typically 10% from the measured ones, but small ones can be far off, and in four salts with nearly degenerate d orbitals Fe's Mössbauer splittings were mostly 1.6 to 3 times too large."}, "notes": ["The gradients are for atoms at rest. Vzz is the tensor's principal value of largest size. A coupling is the size of eQVzz/h, for the isotope's tabulated quadrupole moment Q (Stone, IAEA, INDC(NDS)-0833, 2021). A site's number counts its element's sites in the structure's order.", "Spin–orbit coupling is left out, which can move the gradients at and beside Te. In our tests it moved some heavy elements' by next to nothing, and Bi's in Bi₂Se₃ by over half.", "The gradient at Pd is what is left of large parts that cancel. In our repeats of gradients over 0.3 × 10²¹ V/m² that passed our other checks, our DFT code's and VASP's sizes differed by over a quarter at 3 of 36 sites of Pd and 12 of 55 of Pt.", "The gradients are those of the magnetic state, whose order, uneven filling of the orbitals or slight distortion can give a site a gradient or an asymmetry that the structure's symmetry forbids. Where it makes a site's atoms differ, the largest is given. An NQR line leaves out the hyperfine field of that order, which would split it."], "caution": "Some of these results are doubtful; see the notes after them.", "values": {"sites": {"Y1": {"Vzz_1e21_V_per_m2": -9.61, "asymmetry": 0.0}, "Y2": {"Vzz_1e21_V_per_m2": -2.42, "asymmetry": 0.37}, "Pd": {"Vzz_1e21_V_per_m2": -16.9, "asymmetry": 0.0, "Vzz_axis": "along c (towards a neighbouring Y)", "isotope": "105Pd", "quadrupole_coupling_size_MHz": 270, "highest_NQR_line_MHz": 81.0}, "Te": {"Vzz_1e21_V_per_m2": 4.74, "asymmetry": 0.9}}}, "structure": {"cell": {"a": 9.617, "c": 6.128}, "sites": [["Y", "2a", 0, 0, 0], ["Y", "8h", 0.2294, 0.4043, 0], ["Pd", "2b", 0, 0, 0.5], ["Te", "8h", 0.0889, 0.6923, 0]], "relaxed_in": "r²SCAN+rVV10", "starting_structure": "a calculated one from the Alexandria database"}, "ground_state": {"method": "r²SCAN+rVV10", "program": "our DFT code", "energy_above_hull_meV_per_atom": 30, "magnetic_order": "ferromagnetic", "kind_of_order_is_decided_in_this_method": false}, "notes_on_the_results": {"notes": ["By Löwdin's projections, Pd's d orbitals hold 9.23 electrons, and dxy + dx²−y² − (dxz + dyz)/2 − dz² is −0.08, with z along the axis of Vzz. These counts move charge from anions to cations, so they compare only between sites with like neighbours, and to about 0.03 electron. A positive imbalance makes Vzz more positive, but uneven p orbitals, which aren't counted, often outweigh it.", "At Y1, Y2 and Te, a coarser mesh of k-points may change the gradient by up to a quarter, or by 0.04 × 10²¹ V/m² where it is small.", "Where the asymmetry is near 1, Vzz's sign and axis say little.", "The remaining notes are on the crystal's structure and ground state.", "The magnetic order is undecided, since the lowest states are too close to rank with confidence. DFT often gives a metal weak moments that the real one lacks, so this one's may not be real."]}, "run_times": {"this_property": ["Our DFT code, r²SCAN+rVV10 single point with electric field gradients, 2 runs (10 atoms, spin-polarised): 58 s (768 k-points) and 1.9 min (1,440 k-points) on 16 vCPUs (AMD EPYC).", "Our DFT code, r²SCAN+rVV10 single point (10 atoms, 320 k-points, spin-polarised): 43 s on 16 vCPUs (AMD EPYC).", "Together these used 57 vCPU-minutes."]}}